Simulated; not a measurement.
{"formula": "Sr2InAlSe5", "space_group": "Cmc2_1", "property": "electric field gradients and quadrupole couplings", "method": {"name": "r²SCAN+rVV10", "program": "dft", "known_error": "In our tests on 74 crystals, 83 quadrupole couplings of various elements lay typically 10% from the measured ones, and within 25% four times in five, though small ones can be far off."}, "notes": ["The gradients are for atoms at rest. Vzz is the tensor's principal value of largest size. A coupling is the size of eQVzz/h, for the isotope's tabulated quadrupole moment Q (Stone, IAEA, INDC(NDS)-0833, 2021). A site's number counts its element's sites in the structure's order.", "Spin–orbit coupling is left out, which can move the gradients at and beside In. In our tests it moved some heavy elements' by next to nothing, and Bi's in Bi₂Se₃ by over half.", "The remaining notes are on the crystal's structure and ground state.", "The gap in r²SCAN+rVV10 is typically 20 to 30% too narrow, by our tests."], "caution": "Some of these results are doubtful; see the notes after them.", "structure": {"cell": {"a": 4.02, "b": 18.739, "c": 12.497}, "sites": [["Sr", "4a", 0, 0.1129, 0], ["Sr", "4a", 0, 0.121, 0.3714], ["In", "4a", 0, 0.2202, 0.6518], ["Al", "4a", 0, 0.437, 0.2374], ["Se", "4a", 0, 0.0467, 0.6304], ["Se", "4a", 0, 0.2837, 1.005], ["Se", "4a", 0, 0.3147, 0.3003], ["Se", "4a", 0, 0.3581, 0.6825], ["Se", "4a", 0, 0.4971, 0.4015]], "relaxed_in": "r²SCAN+rVV10", "starting_structure": "a calculated one from the Alexandria database"}, "values": {"sites": {"Sr1": {"Vzz_1e21_V_per_m2": -3.74, "asymmetry": 0.79, "isotope": "87Sr", "quadrupole_coupling_size_MHz": 27.6, "highest_NQR_line_MHz": 4.35}, "Sr2": {"Vzz_1e21_V_per_m2": -2.88, "asymmetry": 0.5, "isotope": "87Sr", "quadrupole_coupling_size_MHz": 21.3, "highest_NQR_line_MHz": 3.47}, "In": {"Vzz_1e21_V_per_m2": 3.26, "asymmetry": 0.09, "isotope": "115In", "quadrupole_coupling_size_MHz": 60.9, "highest_NQR_line_MHz": 10.1}, "Al": {"Vzz_1e21_V_per_m2": -1.06, "asymmetry": 0.83, "Vzz_axis": "towards a neighbouring Se", "isotope": "27Al", "quadrupole_coupling_size_MHz": 3.77, "highest_NQR_line_MHz": 1.02}, "Se1": {"Vzz_1e21_V_per_m2": 15.1, "asymmetry": 0.47}, "Se2": {"Vzz_1e21_V_per_m2": -16.9, "asymmetry": 0.66}, "Se3": {"Vzz_1e21_V_per_m2": 5.28, "asymmetry": 0.64}, "Se4": {"Vzz_1e21_V_per_m2": 19.7, "asymmetry": 0.36}, "Se5": {"Vzz_1e21_V_per_m2": 12.5, "asymmetry": 0.25}}}, "ground_state": {"method": "r²SCAN+rVV10", "program": "dft", "energy_above_hull_meV_per_atom": 21, "magnetic_order": "none"}, "notes_on_the_results": {"notes": ["By Löwdin's projections, Al's p orbital along the axis of Vzz holds 0.56 electrons, and the two across it 0.55 each on average. These counts move charge from anions to cations, so they compare only between sites with like neighbours, and to about 0.03 electron. In our tests an imbalance of under 0.2 electron followed the gradient poorly.", "Where the asymmetry is near 1, Vzz's sign and axis say little."]}, "run_times": {"this_property": ["r²SCAN+rVV10 single point with electric field gradients (18 atoms, 80 k-points): 14 s on 16 vCPUs (AMD EPYC).", "r²SCAN+rVV10 single point (18 atoms, 80 k-points): 31 s on 16 vCPUs (AMD EPYC).", "Together these used 12 vCPU-minutes."]}}